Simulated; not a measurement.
{"formula": "KZn2UCl8", "space_group": "R-3", "property": "refractive index and optical absorption", "method": {"name": "r²SCAN+U by independent particles, moved to HSE06's gap, without excitons, local fields, phonons or spin–orbit coupling", "program": "dft", "known_error": "We have no test on magnets, and in our tests on 54 other crystals with direct gaps over 1.2 eV, it missed the refractive index measured below the gap by 3% on average."}, "notes": ["In a magnet one shift for all transitions is crude, and those within an ion's own shell, which colour many such crystals, are missing. With uranium, spin–orbit coupling could lower the edge by anything from almost nothing to about 1.2 eV, and no value from this spectrum is corrected for that. If p, d or f levels of uranium form a band edge, spin–orbit coupling mixes them, which can brighten a weak or forbidden transition, though not one that parity forbids. r²SCAN+U misplaces the f levels of uranium, so the transitions from or to them are unreliable.", "Spin–orbit coupling, which is left out, splits a partly filled f shell, and may change the gap and this spectrum markedly.", "The onsets share the error of HSE06's gap. We have no test on such magnets, and in our tests on four magnetic dioxides of actinides HSE06 missed the measured gap by 0.3 eV on average.", "Coordinates of k are in the reciprocal axes of the conventional cell.", "The remaining notes are on the crystal's structure and ground state.", "The ground state's moments on uranium are the spins alone, without the orbital moments that spin–orbit coupling brings. The real moments on uranium, and their order, may be quite different, or they may vanish.", "In our tests on UO₂, CeO₂ and CeF₃, the gap in r²SCAN+U was about 1 to 3 eV too narrow (against the measured gaps in Chen and Kaltsoyannis, J. Phys. Chem. C 126, 11426, 2022; Lukens et al., Chemical Science, 2023; and Itoh et al., Journal of Luminescence, 2009).", "With spin–orbit coupling a gap in r²SCAN+U is usually too narrow, so it needn't be nearer the real one than the gap without.", "r²SCAN+U can choose the wrong magnetic order, or give one to a crystal that really has none."], "caution": "The crystal's structure or ground state is in some doubt; see the notes after the results.", "values": {"refractive_index_at_long_wavelengths": 1.74, "electronic_permittivity": 3.04, "refractive_index_at_589_nm": 1.78, "refractive_index_at_589_nm_by_polarisation": {"across c": 1.78, "along c": 1.8}, "birefringence_at_long_wavelengths": 0.016, "birefringence_at_589_nm": 0.019, "abbe_number": 23, "onset_of_direct_absorption_at_1_per_μm_eV": 3.25, "onset_above_band_gap_eV": 0.02, "onset_of_direct_absorption_at_10_per_μm_eV": 6.17, "direct_absorption_at_589_nm_per_μm": 0, "efficiency_of_an_ideal_solar_cell_0.5_μm_thick_by_direct_absorption_percent": 2.5}, "structure": {"cell": {"a": 6.452, "c": 28.041}, "sites": [["K", "3a", 0, 0, 0], ["Zn", "6c", 0, 0, 0.2556], ["U", "3b", 0, 0, 0.5], ["Cl", "6c", 0, 0, 0.3333], ["Cl", "18f", 0.007, 0.3535, 0.5581]], "relaxed_in": "r²SCAN+U (U = 1 eV on uranium)", "starting_structure": "a calculated one from the Alexandria database"}, "ground_state": {"method": "r²SCAN+U", "program": "dft", "energy_above_hull_meV_per_atom": 59, "magnetic_order": "ferromagnetic", "kind_of_order_is_decided_in_this_method": false}, "notes_on_the_results": {"notes": ["Every transition is moved up by 0.72 eV, which makes the least direct gap 3.24 eV, as in HSE06. That is also its band gap, to within 0.02 eV.", "The transition across r²SCAN+U's least direct gap, at the zone-boundary point k = (0, 0.5, 1), is weak: its Kane energy 2|p|²/m is 0.15 eV, as a mean over polarisations (0.18 across c and 0.09 along c). That is summed over the 2 transitions within about 0.03 eV of the lowest. No transition at that point up to 3.0 eV higher has a mean Kane energy of 1 eV.", "The polarisations' onsets lie close together: their spread, from where one reaches 1 per μm to where all do, is 0.01 eV.", "Up to 10 eV, the mean ε₂, smoothed by 0.1 eV, has peaks of 0.60 at 3.4 eV and 3.2 at 8.3 eV.", "The remaining notes are on the crystal's structure and ground state.", "The magnetic order is undecided, since the lowest states are too close to rank with confidence."]}, "run_times": {"this_property": ["HSE06 single point with band energies, 2 runs (12 atoms, 25 k-points, bands at 4 k-points, spin-polarised): 2.1 to 4.5 min each on 16 vCPUs (Intel Xeon).", "PBEsol+U single point, 2 runs (12 atoms, 16 k-points, spin-polarised): 6 to 84 s each on 4 vCPUs (Intel Xeon).", "PBEsol+U search for the lowest filling of the orbitals (12 atoms, 16 k-points, spin-polarised, light settings): 3.7 min on 4 vCPUs (Intel Xeon).", "r²SCAN+U single point with independent-particle optics, 2 runs (12 atoms, 196 k-points, spin-polarised): 26 s (1 k-point for the optics, 38 empty bands) and 11 min (73 empty bands, k·p interpolation between the k-points) on 16 vCPUs.", "Together these used 5.2 vCPU-hours."]}}